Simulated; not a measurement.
{"formula": "Cs2NaUCl6", "space_group": "Fm-3m", "property": "electric field gradients and quadrupole couplings", "method": {"name": "r²SCAN+U (U = 1 eV on uranium)", "program": "dft", "known_error": "In our tests on 74 crystals, none a known magnet or with a U, 83 quadrupole couplings lay typically 10% from the measured ones, but small ones can be far off, and in four salts with nearly degenerate d orbitals Fe's Mössbauer splittings were mostly 1.6 to 3 times too large."}, "notes": ["The gradients are for atoms at rest. Vzz is the tensor's principal value of largest size. A coupling is the size of eQVzz/h, for the isotope's tabulated quadrupole moment Q (Stone, IAEA, INDC(NDS)-0833, 2021).", "Spin–orbit coupling is left out, which can move the gradients at and beside U. In our tests it moved some heavy elements' by next to nothing, and Bi's in Bi₂Se₃ by over half.", "The gradients are those of the magnetic state, whose order, uneven filling of the orbitals or slight distortion can give a site a gradient or an asymmetry that the structure's symmetry forbids. Where it makes a site's atoms differ, the largest is given. An NQR line leaves out the hyperfine field of that order, which would split it.", "The remaining notes are on the crystal's structure and ground state.", "The ground state's moments on uranium are the spins alone, without the orbital moments that spin–orbit coupling brings. The real moments on uranium, and their order, may be quite different, or they may vanish.", "In our tests on UO₂, CeO₂ and CeF₃, the gap in r²SCAN+U was about 1 to 3 eV too narrow (against the measured gaps in Chen and Kaltsoyannis, J. Phys. Chem. C 126, 11426, 2022; Lukens et al., Chemical Science, 2023; and Itoh et al., Journal of Luminescence, 2009).", "With spin–orbit coupling a gap in r²SCAN+U is usually too narrow, so it needn't be nearer the real one than the gap without.", "r²SCAN+U can choose the wrong magnetic order, or give one to a crystal that really has none."], "caution": "The crystal's structure or ground state is in some doubt; see the notes after the results.", "values": {"sites": {"Cs": {"Vzz_1e21_V_per_m2": 0.0}, "Na": {"Vzz_1e21_V_per_m2": 0.0}, "U": {"Vzz_1e21_V_per_m2": 0.0}, "Cl": {"Vzz_1e21_V_per_m2": 2.42, "asymmetry": 0.0, "Vzz_axis": "along ⟨100⟩ (along its bonds to Na and U)", "isotope": "35Cl", "quadrupole_coupling_size_MHz": 4.79, "highest_NQR_line_MHz": 2.39}}}, "structure": {"cell": {"a": 10.972}, "sites": [["Cs", "8c", 0.25, 0.25, 0.25], ["Na", "4a", 0, 0, 0], ["U", "4b", 0.5, 0.5, 0.5], ["Cl", "24e", 0.2495, 0, 0]], "relaxed_in": "r²SCAN+U (U = 1 eV on uranium)", "starting_structure": "a calculated one from the Materials Project"}, "ground_state": {"method": "r²SCAN+U", "program": "dft", "energy_above_hull_meV_per_atom": 0, "magnetic_order": "ferromagnetic", "kind_of_order_is_decided_in_this_method": false}, "notes_on_the_results": {"notes": ["Among the atoms of Cl, Vzz lies along 3 different directions.", "By Löwdin's projections, Cl's p orbital along the axis of Vzz holds 1.80 electrons, and the two across it 1.85 each on average. These counts move charge from anions to cations, so they compare only between sites with like neighbours, and to about 0.03 electron. In our tests an imbalance of under 0.2 electron followed the gradient poorly.", "The remaining notes are on the crystal's structure and ground state.", "The magnetic order is undecided, since the lowest states are too close to rank with confidence. The spins lie 7.8 Å or more apart and hardly couple, so they would be paramagnetic at all but the lowest temperatures.", "The gap depends on the order: in r²SCAN+U and on the same k-points, another state, with opposed spins and no net moment, has a gap that is 0.11 eV wider.", "The electrons with a U may settle in several states, and this is the lowest that a search found in this cell."]}, "run_times": {"this_property": ["r²SCAN+U single point with electric field gradients (10 atoms, 128 k-points, spin-polarised): 16 s on 4 vCPUs (AMD EPYC).", "r²SCAN+U single point (10 atoms, 128 k-points, spin-polarised): 22 s on 4 vCPUs (AMD EPYC).", "Together these used 2.5 vCPU-minutes."]}}